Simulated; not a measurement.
{"series": "ScCp2Cl* → ScCp2* + Cl* (Cp is cyclopentadienyl, C5H5), on the clean faces of conductors", "what_changes": "the face", "about": "These values are gathered from the members' own records, and the series may have further members that aren't given here. A pair of members is compared in the methods that have both. The methods disagree on it if two put it in opposite orders, each by more than any stated margin, and it's otherwise too close to tell if one is within that margin. Signs are counted likewise. A percentage is null where the mean size is within the margin. Agreement between methods doesn't show that they're right.", "quantities": [{"quantity": "the reaction's energy, in eV", "methods_and_checks": ["Plane-wave PAW DFT. rev-vdW-DF2 made the structures and vibrations, from starts that learned potentials proposed, and r²SCAN+rVV10, optB88-vdW and RPBE are single points on those structures. optB88-vdW is close kin to rev-vdW-DF2, so their agreement shows little, and RPBE has no dispersion, so it binds large fragments too weakly. A star marks what is adsorbed. Each fragment is alone in its cell on a clean face, where a film that grows is crowded and rough. Energies are electronic, with no zero-point energy unless they say so. Against 9 binding energies of H, O and small molecules on Ru, Rh and Ir, derived from measurements, the mean absolute error was 0.33 eV (29% of the mean size) in rev-vdW-DF2, 0.49 (43%) in r²SCAN+rVV10, 0.33 (29%) in optB88-vdW and 0.29 (25%) in RPBE. In rev-vdW-DF2, all of them were too strong. RPBE's error is mostly that of NH₃ and two alkanes, which it binds too weakly or not at all. In rev-vdW-DF2, 7 differences between them of over 0.2 eV (0.61 on average) were 25% off, and 100% had the right sign. So rev-vdW-DF2 missed our pass mark (0.2 eV and 25%, with differences under 50% off and 85% right in sign). Trends between faces are barely tested. No measured case had a halogen, a precursor or a large ligand, or was on Mo or a compound. In all 26 whole reactions that were checked against tabulated enthalpies (of metal halides, carbonyls and RuO₄), all four methods put the way from the gaseous precursor to the film too far uphill, by a mean 1.6 to 1.9 eV a molecule (47% to 57% of the mean size). Their spread doesn't show this error, and how it's shared among the steps is unknown."], "members": [{"member": "Al₃Sc(111)", "note": "ScCp2Cl* is taken as it lands from the gas, with no full bond from its Sc to the slab. A form with one may be much lower, and may be the one in which it lands on another face.", "rev-vdW-DF2": -0.01, "r²SCAN+rVV10": 0.01, "optB88-vdW": 0.11, "RPBE": 0.45}, {"member": "ScSi(010)", "rev-vdW-DF2": -0.1, "r²SCAN+rVV10": -0.07, "optB88-vdW": -0.07, "RPBE": -0.18}], "agreement": {"margin": 0.05, "all methods but RPBE": {"on_each_member's_sign": {"agree": 1, "disagree": 0, "too_close_to_tell": 1}, "on_each_pair's_order": {"agree": 1, "disagree": 0}}, "all methods": {"on_each_member's_sign": {"agree": 1, "disagree": 0, "too_close_to_tell": 1}, "on_each_pair's_order": {"agree": 1, "disagree": 0}}, "r²SCAN+rVV10 against rev-vdW-DF2": {"on_each_member's_sign": {"agree": 1, "disagree": 0, "too_close_to_tell": 1}, "on_each_pair's_order": {"agree": 1, "disagree": 0}, "mean_difference": 0.025, "mean_absolute_difference_as_percent_of_the_mean_size": 45.5, "mean_absolute_difference_in_changes_between_members_as_percent_of_their_mean_size": 11.1}, "optB88-vdW against rev-vdW-DF2": {"on_each_member's_sign": {"agree": 1, "disagree": 0, "too_close_to_tell": 1}, "on_each_pair's_order": {"agree": 1, "disagree": 0}, "mean_difference": 0.075, "mean_absolute_difference_as_percent_of_the_mean_size": 136.4, "mean_absolute_difference_in_changes_between_members_as_percent_of_their_mean_size": 100.0}, "RPBE against rev-vdW-DF2": {"on_each_member's_sign": {"agree": 1, "disagree": 0, "too_close_to_tell": 1}, "on_each_pair's_order": {"agree": 1, "disagree": 0}, "mean_difference": 0.19, "mean_absolute_difference_as_percent_of_the_mean_size": 490.9, "mean_absolute_difference_in_changes_between_members_as_percent_of_their_mean_size": 600.0}}}, {"quantity": "the barrier, as the rise from the reactants to the highest of them, the top and the products, in eV", "methods_and_checks": ["Plane-wave PAW DFT. rev-vdW-DF2 made the structures and vibrations, from starts that learned potentials proposed, and r²SCAN+rVV10, optB88-vdW and RPBE are single points on those structures. optB88-vdW is close kin to rev-vdW-DF2, so their agreement shows little, and RPBE has no dispersion, so it binds large fragments too weakly. A star marks what is adsorbed. Each fragment is alone in its cell on a clean face, where a film that grows is crowded and rough. Energies are electronic, with no zero-point energy unless they say so. Against 15 barriers of small molecules on Ru, Rh, Ir and NiAl, derived from measurements (three are those of functionals that match molecular beams, one of them RPBE), the mean absolute error was 0.41 eV (46% of the mean size) in rev-vdW-DF2, 0.50 (55%) in r²SCAN+rVV10, 0.35 (39%) in optB88-vdW and 0.16 (18%) in RPBE. On average rev-vdW-DF2 put the 7 from the gas 0.56 eV (77%) too low, the 5 splittings on the surface 0.29 eV (31%) too low and the 3 recombinations 0.28 eV (22%) too high. In rev-vdW-DF2, 29 differences between them of over 0.2 eV (0.87 on average) were 58% off, and 86% had the right sign. So rev-vdW-DF2 missed our pass mark (0.2 eV and 25%, with differences under 50% off and 85% right in sign). RPBE met it. Trends between faces are barely tested. No measured case had a halogen, a precursor or a large ligand, or was on Mo or a silicide. In all 26 whole reactions that were checked against tabulated enthalpies (of metal halides, carbonyls and RuO₄), all four methods put the way from the gaseous precursor to the film too far uphill, by a mean 1.6 to 1.9 eV a molecule (47% to 57% of the mean size). Their spread doesn't show this error, and how it's shared among the steps is unknown."], "members": [{"member": "Al₃Sc(111)", "note": "ScCp2Cl* is taken as it lands from the gas, with no full bond from its Sc to the slab. A form with one may be much lower, and may be the one in which it lands on another face.", "rev-vdW-DF2": 0.23, "r²SCAN+rVV10": 0.25, "optB88-vdW": 0.29, "RPBE": 0.49}, {"member": "ScSi(010)", "rev-vdW-DF2": 0.27, "r²SCAN+rVV10": 0.3, "optB88-vdW": 0.26, "RPBE": 0.2}], "agreement": {"margin": 0.05, "all methods but RPBE": {"on_each_member's_sign": {"agree": 2, "disagree": 0}, "on_each_pair's_order": {"agree": 0, "disagree": 0, "too_close_to_tell": 1}}, "all methods": {"on_each_member's_sign": {"agree": 2, "disagree": 0}, "on_each_pair's_order": {"agree": 0, "disagree": 0, "too_close_to_tell": 1}}, "r²SCAN+rVV10 against rev-vdW-DF2": {"on_each_member's_sign": {"agree": 2, "disagree": 0}, "on_each_pair's_order": {"agree": 0, "disagree": 0, "too_close_to_tell": 1}, "mean_difference": 0.025, "mean_absolute_difference_as_percent_of_the_mean_size": 10.0, "mean_absolute_difference_in_changes_between_members_as_percent_of_their_mean_size": null}, "optB88-vdW against rev-vdW-DF2": {"on_each_member's_sign": {"agree": 2, "disagree": 0}, "on_each_pair's_order": {"agree": 0, "disagree": 0, "too_close_to_tell": 1}, "mean_difference": 0.025, "mean_absolute_difference_as_percent_of_the_mean_size": 14.0, "mean_absolute_difference_in_changes_between_members_as_percent_of_their_mean_size": null}, "RPBE against rev-vdW-DF2": {"on_each_member's_sign": {"agree": 2, "disagree": 0}, "on_each_pair's_order": {"agree": 0, "disagree": 0, "too_close_to_tell": 1}, "mean_difference": 0.095, "mean_absolute_difference_as_percent_of_the_mean_size": 66.0, "mean_absolute_difference_in_changes_between_members_as_percent_of_their_mean_size": null}}}]}